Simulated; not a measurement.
{"formula": "Cd3AsBrCl2", "space_group": "Pm", "property": "relaxed structure and formation energy", "method": {"name": "r²SCAN+rVV10", "program": "dft"}, "notes": ["The hull is built from a list of measured and predicted phases of these elements, in the same method. Most of those were relaxed by a learned potential and then loosely by DFT, which in a few left the potential's cell as it was.", "A label such as Cd1 counts that element's sites, in the structure's order.", "Our list of phases has no other structure of this formula, so none was compared.", "The gap in r²SCAN+rVV10 is typically 20 to 30% too narrow, by our tests."], "caution": "Some of these results are doubtful; see the notes after them.", "structure": {"cell": {"a": 6.84, "b": 4.517, "c": 7.06, "beta": 74.53}, "sites": [["Cd", "1a", 0, 0, 0], ["Cd", "1a", 0.5607, 0, 0.8138], ["Cd", "1b", 0.1896, 0.5, 0.538], ["As", "1a", 0.2611, 0, 0.668], ["Br", "1b", 0.1252, 0.5, 0.1769], ["Cl", "1a", 0.6282, 0, 0.1494], ["Cl", "1b", 0.7689, 0.5, 0.7099]], "relaxed_in": "r²SCAN+rVV10", "before_relaxation": {"source": "a calculated one, made by putting other elements into a structure from the Materials Project or the Crystallography Open Database and relaxing it with the learned potential PET-OMat", "space_group": "Pm", "cell": {"a": 7.157, "b": 4.528, "c": 7.605, "beta": 90.55}, "sites": [["Cd", "1a", 0, 0, 0], ["Cd", "1a", 0.4962, 0, 0.7409], ["Cd", "1b", 0.0282, 0.5, 0.5639], ["As", "1a", 0.1401, 0, 0.6897], ["Br", "1b", 0.0941, 0.5, 0.1995], ["Cl", "1a", 0.648, 0, 0.043], ["Cl", "1b", 0.648, 0.5, 0.6001]]}}, "values": {"formation_energy_eV_per_atom": -0.824, "energy_above_hull_meV_per_atom": 68, "cohesive_energy_eV_per_atom": 2.42, "band_gap_eV": 1.22, "gap_is_direct": true, "least_direct_gap_eV": 1.22, "density_g_per_cm3": 4.45, "volume_Å3_per_atom": 30.04, "magnetic_order": "none", "dimensions_of_bonding": 3, "is_polar": true, "nearest_neighbours_Å": {"Cd–Cl": 2.48, "Cd–As": 2.53, "Cd–Br": 2.7}, "neighbours": {"Cd1": "1 Cl at 2.48 Å, 1 As at 2.54 Å and 2 Br at 2.82 Å [CdClAsBr₂, with angles of 101, 102, 106 and 141°]", "Cd2": "1 As at 2.53 Å and 3 Cl (1 at 2.53 and 2 at 2.67 Å) [CdAsCl₃, with angles of 92, 109, 116 and 139°]", "Cd3": "2 As at 2.53 Å, 1 Br at 2.70 Å and 1 Cl at 2.81 Å [CdAs₂BrCl, with angles of 90, 97, 116 and 126°]", "As": "4 Cd (3 at 2.53 and 1 at 2.54 Å)", "Br": "3 Cd (1 at 2.70 and 2 at 2.82 Å)", "Cl1": "2 Cd at 2.48 and 2.53 Å (91° apart)", "Cl2": "3 Cd (2 at 2.67 and 1 at 2.81 Å)"}, "shortest_distances_of_other_pairs_Å": {"Cd–Cd": 3.59}, "lowest_mixture_of_other_formulas": [{"formula": "CdCl2", "space_group": "R-3m", "share_of_atoms": 0.429, "formation_energy_eV_per_atom": -1.429, "structure_is_from": "the Materials Project"}, {"formula": "Cd4As2Br3", "space_group": "Pa-3", "share_of_atoms": 0.429, "formation_energy_eV_per_atom": -0.61, "structure_is_from": "the Materials Project"}, {"formula": "Cd3As2", "space_group": "I4_1/acd", "share_of_atoms": 0.119, "formation_energy_eV_per_atom": -0.152, "structure_is_from": "the Materials Project"}, {"formula": "Cd", "share_of_atoms": 0.024}], "energy_above_that_mixture_meV_per_atom": 68}, "notes_on_the_results": {"notes": ["DFT reaches this structure both by itself and after a learned potential has taken the relaxation's first steps. No distortion of lower symmetry was looked for, except any that an order of spins or orbitals brings, so the crystal may be unstable against one.", "The crystal's relaxation moved far from the starting structure.", "Through its 1 As, 2 Br and 1 Cl, Cd1 shares corners with 8 Cd (Cd–Cl/As/Br–Cd 91 to 124°). Through its 1 As and 3 Cl, Cd2 shares corners with 8 Cd (Cd–Cl/As–Cd 91 to 122°). Through its 2 As, 1 Br and 1 Cl, Cd3 shares corners with 10 Cd (Cd–As/Cl/Br–Cd 100 to 126°).", "The formation energy is relative to hcp Cd, grey As, solid Br₂ and Cl₂ molecules.", "No moments survive from a start with parallel spins.", "The band gap is direct, at Γ."], "on_the_method": {"known_error": "On compounds with a large volume per atom in our tests, it missed measured formation enthalpies by 0.06 eV per atom and volumes by 1.7% on average. Its competing phases and elements may have used any of our builds. Put on one zero, their energies agreed within 0.13 meV per atom in nine of ten, but about one magnetic run in fifty ended in another state."}}, "run_times": {"relaxation_and_ground_state": ["The learned potential PET-MAD, first guess at the structure, which DFT may not use (7 atoms): 12 s on 4 vCPUs (Intel Xeon).", "r²SCAN+rVV10 single point, 3 runs (7 atoms): from 13 s to 36 s (both of those: 48 k-points, spin-polarised) on 4 vCPUs (Intel Xeon), summing to 68 s.", "r²SCAN+rVV10 relaxation, 4 runs (7 atoms): from 8 s (32 k-points, 2 steps) to 24 s (48 k-points, 8 steps) on 4 vCPUs (Intel Xeon), summing to 64 s.", "r²SCAN+rVV10 single point with band energies (7 atoms, 48 k-points, bands at 111 k-points): 14 s on 16 vCPUs (Intel Xeon).", "r²SCAN+rVV10 single point with band energies (7 atoms, 48 k-points, bands at 5 k-points): 19 s on 4 vCPUs (Intel Xeon).", "Together these used 15 vCPU-minutes."]}}